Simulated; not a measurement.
{"formula": "SrS", "space_group": "Pm-3m", "property": "lattice thermal conductivity", "of": {"temperature_K": 300}, "method": {"name": "the phonons' Boltzmann equation with three-phonon, four-phonon and isotope scattering, and wave-like tunnelling between branches, on forces from r²SCAN", "program": "The DFT code, phono3py 4.13 and FourPhonon 1.3, with our own scripts for the force constants", "known_error": "In our tests near 300 K, some in PBEsol, crystals that were too anharmonic for this method or had imaginary modes came out at 0.3 to 4 times the measured value."}, "notes": ["Wavevectors q are in the reciprocal axes of the conventional cell.", "The remaining notes are on the crystal's structure and ground state.", "A real form can lie above another if it is made at high pressure or temperature. DFT can also misrank two forms, as r²SCAN puts rutile above anatase, and hcp Co above bcc.", "The gap in r²SCAN is typically 20 to 30% too narrow, by our tests."], "caution": "Some of these results are doubtful; see the notes after them.", "structure": {"cell": {"a": 3.652}, "sites": [["Sr", "1a", 0, 0, 0], ["S", "1b", 0.5, 0.5, 0.5]], "relaxed_in": "r²SCAN", "starting_structure": "a calculated one from the Materials Project"}, "values": {"conductivity_W_per_m_K": null}, "ground_state": {"method": "r²SCAN", "program": "dft", "energy_above_hull_meV_per_atom": 302, "magnetic_order": "none"}, "notes_on_the_results": {"notes": ["The conductivity isn't settled, since at 300 K the calculated widths of its phonons are on average 12.9% of their frequencies, and we trust this perturbation theory only up to 8%. The fitted force constants give no imaginary phonon.", "The solution itself came to 2.31 W/(m K), as a mean over directions. That and the figures below may be far off, and count as no values. In our tests, crystals that were too anharmonic mostly came out at 0.4 to 0.9 times their measured conductivities, but CuI at 4 times. The force constants were fitted to the forces in 72 randomly displaced supercells, with Born charges found by perturbation theory with r²SCAN.", "The heat capacity is 1.63 MJ/(m³ K). In displacements as large as classical thermal motion's, the cubic forces are 16% of the harmonic ones. The strongest bonds set that figure, which says little of a loosely held atom. Over all the modes, most of which carry little heat, the phonons' widths are on average 12.9% of their frequencies. Four-phonon collisions make 21% of the scattering of those that carry the heat.", "Half of the heat is carried by phonons below 70 cm⁻¹, and nine tenths below 162, in a spectrum that reaches 271. Half is carried by free paths of over 2.3 nm, in modes that hold 10% of the heat capacity. Half is carried by phonons that are faster than 3.4 km/s, and half by those that live longer than 0.69 ps. These medians follow whichever modes still carry the heat, so more scattering can raise them.", "By frequency, 22% of the heat is carried below 40 cm⁻¹, and from there, in steps of 20 cm⁻¹, the shares are 20, 16, 13, 10, 5, 4, 3 and 3%, with 4% above 200. By branch, counted from the lowest at each wavevector, they are 34, 31, 18, 8, 6 and 3%.", "These are the 8 modes with the largest shares of the heat on this mesh of 9,261 wavevectors, each with its number of equivalent wavevectors, its frequency, speed and lifetime, and their joint share: branch 3 at q = (1/21, 0, 0), ×6, 27 cm⁻¹, 6.1 km/s, 17 ps, 3.4%; branch 2 at q = (1/21, 1/21, 0), ×12, 26 cm⁻¹, 4.2 km/s, 17 ps, 2.6%; branch 2 at q = (2/21, 1/21, 0), ×24, 29 cm⁻¹, 5.4 km/s, 2.6 ps, 1.1%; branch 2 at q = (1/7, 2/21, 1/21), ×48, 52 cm⁻¹, 4.9 km/s, 1.5 ps, 0.9%; branch 1 at q = (1/7, 2/21, 1/21), ×48, 31 cm⁻¹, 4.5 km/s, 1.7 ps, 0.9%; branch 2 at q = (2/21, 2/21, 1/21), ×24, 50 cm⁻¹, 3.5 km/s, 5.3 ps, 0.9%; branch 3 at q = (2/21, 1/21, 0), ×24, 53 cm⁻¹, 5.8 km/s, 1.7 ps, 0.9%; branch 3 at q = (2/21, 1/21, 1/21), ×24, 53 cm⁻¹, 5.7 km/s, 1.5 ps, 0.7%. The modes nearest Γ also stand for the longer waves that the mesh misses, so their shares, and those of the lowest frequencies, depend on the mesh. The four-phonon rates are sampled at random, so the lifetime and share of a mode that is scattered mostly that way can be far off.", "It would be 30% higher without four-phonon scattering, the same with one isotope of each element, and 4% lower by relaxation times, which treat every collision as resisting the flow. Tunnelling between modes gives 16% of it, or 0.36 W/(m K), which is left out of the shares of the heat above. Our own correction for the longest sound waves, which phono3py's mesh samples poorly, gives 3% of the conductivity. In grains of 100 nm, whose walls scatter every phonon, it is 2.17 W/(m K), or 94% as much. That includes 0.36 W/(m K) of tunnelling, which was calculated again with the walls' scattering added to the modes' widths. Of the heat in those grains, tunnelling aside, half is carried below 72 cm⁻¹ and nine tenths below 167, and the lowest three branches carry 82%. Tunnelling isn't calculated again for the mean values without four-phonon scattering and with one isotope of each element, but is held at 0.36 W/(m K).", "By the fitted force constants, the lowest optical mode at Γ is 125 cm⁻¹, with 73% of its kinetic energy on S and 27% on Sr; and the lowest mode of the waves that double the cell, at M, is 14 cm⁻¹, with 100% of its kinetic energy on Sr. Under 40 cm⁻¹ the fit can be off by tens of cm⁻¹, and can hide a weak instability. A mode can be low because its atoms are heavy, so these shares needn't show which atom is held most loosely.", "At 300 K its phonons are strongly damped. Heat then also shifts their frequencies, which is left out, and can change the value by a third or more.", "A separate calculation of its harmonic spectrum, by frozen waves, found no imaginary mode at its own wavevectors.", "The remaining notes are on the crystal's structure and ground state.", "The crystal lies 302 meV per atom above another structure of this formula, a measured one (COD 7101265) in space group Fm-3m."]}, "run_times": {"this_property": ["Drawing of randomly displaced supercells: 1 s on 4 vCPUs (Intel Xeon).", "r²SCAN single point, 68 runs: from 8 s (18 atoms, 12 k-points) to 21 s (26 atoms, 16 k-points) on 4 vCPUs (AMD EPYC), summing to 17 min.", "r²SCAN single point, 8 runs: from 7 s (32 atoms, 12 k-points) to 15 s (30 atoms, 3×3×3 k-mesh) on 16 vCPUs (AMD EPYC), summing to 87 s.", "r²SCAN DFPT permittivity and Born charges with their ground state (2 atoms, 500 k-points, further k-points of its own for the field's response): 10 s on 4 vCPUs (AMD EPYC).", "phono3py and FourPhonon, phonon Boltzmann transport with three-phonon scattering and randomly sampled four-phonon processes, after a fit of force constants to given forces (2 atoms, 9,261 three-phonon q-points): 3.7 min on 16 vCPUs (AMD EPYC).", "Together these used 2.5 vCPU-hours."]}}